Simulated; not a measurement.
{"formula": "Ag2CdSnTe2Se2", "space_group": "Fmm2", "property": "Raman spectrum", "method": {"name": "harmonic modes at Γ, from force constants by displacements in r²SCAN+rVV10", "program": "The DFT code, with our own scripts for the modes and their symmetries", "known_error": "In our tests on 8 metals, half of 23 measured Raman lines were met within 2.1%, but three were 13 to 15% off."}, "notes": ["Only a few kinds of bond are examined in naming a mode's motion, so it may also stretch others.", "The lines' areas aren't calculated.", "The k-points can move a metal's low modes far: in our tests a denser mesh raised one by half in one metal, and made a large imaginary one real in another.", "The values leave out spin–orbit coupling.", "The remaining notes are on the crystal's structure and ground state.", "r²SCAN+rVV10 puts Cu's and Ag's filled d levels too high, so such a compound's gap is typically 0.6 to 1.1 eV too narrow, and can close."], "caution": "Some of these results are doubtful; see the notes after them.", "values": {"lines_allowed_by_symmetry": 21, "strongest_line_cm-1": null, "strongest_line_percent_of_area": null, "strongest_line_efficiency_1e-9_per_cm_per_sr": null, "total_efficiency_1e-9_per_cm_per_sr": null, "lines": [{"frequency_cm-1": 18, "symmetry": "B1", "kinetic_energy_and_motion": "Ag 30%, Cd 27%, Se 19%"}, {"frequency_cm-1": 26, "symmetry": "B2", "kinetic_energy_and_motion": "Ag 41%, Cd 22%, Te 21%"}, {"frequency_cm-1": 29, "symmetry": "A2", "kinetic_energy_and_motion": "Ag 72%, Te 20%"}, {"frequency_cm-1": 50, "symmetry": "B2", "kinetic_energy_and_motion": "Ag 49%, Te 33%"}, {"frequency_cm-1": 52, "symmetry": "A1", "kinetic_energy_and_motion": "Cd 43%, Sn 24%, Te 23%"}, {"frequency_cm-1": 54, "symmetry": "B1", "kinetic_energy_and_motion": "Ag 50%, Se 25%, Sn 17%"}, {"frequency_cm-1": 107, "symmetry": "B2", "kinetic_energy_and_motion": "Ag 46%, Cd 30%"}, {"frequency_cm-1": 107, "symmetry": "A1", "kinetic_energy_and_motion": "Ag 74%"}, {"frequency_cm-1": 116, "symmetry": "B1", "kinetic_energy_and_motion": "Ag 44%, Cd 32%"}, {"frequency_cm-1": 127, "symmetry": "B1", "kinetic_energy_and_motion": "Te 51%, Ag 42%"}, {"frequency_cm-1": 131, "symmetry": "A2", "kinetic_energy_and_motion": "Te 70%, Se 21%"}, {"frequency_cm-1": 138, "symmetry": "A1", "kinetic_energy_and_motion": "Te 69%, Se 19%"}, {"frequency_cm-1": 140, "symmetry": "B2", "kinetic_energy_and_motion": "Te 57%, Cd 31%"}, {"frequency_cm-1": 154, "symmetry": "A1", "kinetic_energy_and_motion": "Te 57%, Se 36%"}, {"frequency_cm-1": 159, "symmetry": "B2", "kinetic_energy_and_motion": "Se 64%, Ag 29%; stretches Ag–Se"}, {"frequency_cm-1": 161, "symmetry": "B1", "kinetic_energy_and_motion": "Se 68%, Cd 21%"}, {"frequency_cm-1": 166, "symmetry": "A1", "kinetic_energy_and_motion": "Se 64%, Cd 27%"}, {"frequency_cm-1": 170, "symmetry": "A2", "kinetic_energy_and_motion": "Se 71%, Ag 19%; stretches Ag–Se"}, {"frequency_cm-1": 185, "symmetry": "B2", "kinetic_energy_and_motion": "Sn 56%, Te 42%"}, {"frequency_cm-1": 206, "symmetry": "B1", "kinetic_energy_and_motion": "Se 59%, Sn 40%; stretches Sn–Se"}, {"frequency_cm-1": 210, "symmetry": "A1", "kinetic_energy_and_motion": "Se 47%, Sn 46%; stretches Sn–Se"}], "optical_modes_by_where_symmetry_allows_them": {"Raman": "3A2", "Raman and infrared": "6A1 + 6B1 + 6B2"}}, "structure": {"cell": {"a": 8.651, "b": 8.917, "c": 12.577}, "sites": [["Ag", "8b", 0.25, 0.25, 0], ["Cd", "4a", 0, 0, 0.227], ["Sn", "4a", 0, 0, 0.733], ["Te", "8c", 0, 0.2483, 0.8635], ["Se", "8d", 0.2396, 0, 0.6099]], "relaxed_in": "r²SCAN+rVV10", "starting_structure": "a calculated one from the Open Quantum Materials Database"}, "ground_state": {"method": "r²SCAN+rVV10", "program": "dft", "energy_above_hull_meV_per_atom": 49, "magnetic_order": "none"}, "notes_on_the_results": {"notes": ["In r²SCAN+rVV10 the crystal has no gap, so any laser would be in resonance.", "The lowest frequency is too near zero to tell whether the crystal would distort, since for such a vibration a real one under 20 cm⁻¹ can't be told from an imaginary one.", "A separate calculation of its harmonic spectrum, by frozen waves, found no imaginary mode at its own wavevectors."]}, "run_times": {"this_property": ["r²SCAN+rVV10 finite-difference Γ-point phonons with their ground state (8 atoms, 400 k-points): 9.7 min on 16 vCPUs (AMD EPYC)."]}}